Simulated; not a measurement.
{"formula": "C7H6O4S", "space_group": "P2_1/c", "property": "relaxed structure and formation energy", "method": {"name": "r²SCAN+rVV10", "program": "dft", "known_error": "On molecular and organic crystals with hydrogen in our tests, none with a Hubbard U, it put 14 formation energies 0.1 eV per atom below their measured enthalpies, and made volumes 5% too small, on average. Its competing phases and elements may have used any of our builds. Put on one zero, their energies agreed within 0.13 meV per atom in nine of ten, but about one magnetic run in fifty ended in another state."}, "notes": ["The hull is built from a list of measured and predicted phases of these elements, in the same method. Most of those were relaxed by a learned potential and then loosely by DFT, which in a few left the potential's cell as it was.", "The formation energy leaves out zero-point energy, which matters with so much hydrogen.", "The cohesive energy is relative to free atoms, and not to free molecules.", "An organic compound can lie far above the hull and still keep, since its bonds change only over high barriers.", "The groups are judged by their atoms' distances, and leave out bonds to metals.", "A label such as C1 counts that element's sites, in the structure's order.", "The formation energy is relative to graphite, H₂ molecules, O₂ molecules and orthorhombic S₈.", "Our list of phases has no other structure of this formula, so none was compared.", "In a crystal of molecules, the gap in r²SCAN+rVV10 was typically 35 to 45% narrower than by G₀W₀ in our tests."], "structure": {"cell": {"a": 17.982, "b": 5.871, "c": 6.974, "beta": 97.35}, "sites": [["C", "4e", 0.0631, 0.178, 0.3111], ["C", "4e", 0.1389, 0.6116, 0.9661], ["C", "4e", 0.2119, 0.6663, 0.0743], ["C", "4e", 0.2395, 0.6172, 0.6129], ["C", "4e", 0.3128, 0.6187, 0.7106], ["C", "4e", 0.3393, 0.6629, 0.2462], ["C", "4e", 0.4104, 0.5906, 0.3532], ["H", "4e", 0.0159, 0.1491, 0.3914], ["H", "4e", 0.0558, 0.081, 0.1769], ["H", "4e", 0.0693, 0.1411, 0.7851], ["H", "4e", 0.2069, 0.0331, 0.0687], ["H", "4e", 0.3459, 0.0304, 0.2558], ["H", "4e", 0.5039, 0.6976, 0.4855], ["O", "4e", 0.0907, 0.7478, 0.417], ["O", "4e", 0.1323, 0.111, 0.4261], ["O", "4e", 0.4232, 0.1129, 0.8893], ["O", "4e", 0.4565, 0.7419, 0.9067], ["S", "4e", 0.2753, 0.0397, 0.6588]], "relaxed_in": "r²SCAN+rVV10", "before_relaxation": {"source": "a measured one from the Crystallography Open Database", "space_group": "P2_1/c", "cell": {"a": 18.281, "b": 5.983, "c": 7.345, "beta": 99.08}, "sites": [["C", "4e", 0.0661, 0.1639, 0.3212], ["C", "4e", 0.1408, 0.6246, 0.9679], ["C", "4e", 0.2141, 0.6776, 0.0769], ["C", "4e", 0.2413, 0.6145, 0.617], ["C", "4e", 0.3138, 0.6192, 0.717], ["C", "4e", 0.3385, 0.6693, 0.2519], ["C", "4e", 0.4099, 0.5956, 0.3574], ["H", "4e", 0.0247, 0.1321, 0.3826], ["H", "4e", 0.0605, 0.0846, 0.2062], ["H", "4e", 0.0682, 0.1784, 0.7983], ["H", "4e", 0.2153, 0.0162, 0.0826], ["H", "4e", 0.3414, 0.0079, 0.2545], ["H", "4e", 0.4932, 0.6974, 0.4722], ["O", "4e", 0.0948, 0.7383, 0.4147], ["O", "4e", 0.1338, 0.0938, 0.4365], ["O", "4e", 0.421, 0.1081, 0.885], ["O", "4e", 0.4552, 0.7483, 0.9151], ["S", "4e", 0.2751, 0.0272, 0.662]]}}, "values": {"formation_energy_eV_per_atom": -0.451, "energy_above_hull_meV_per_atom": 198, "cohesive_energy_eV_per_atom": 5.03, "band_gap_eV": 3.09, "gap_is_direct": false, "least_direct_gap_eV": 3.11, "density_g_per_cm3": 1.69, "volume_Å3_per_atom": 10.14, "magnetic_order": "none", "covalent_groups_of_non_metals_per_formula_unit": {"C7H6O4S": 1}, "dimensions_of_bonding": 0, "is_polar": false, "nearest_neighbours_Å": {"H–O": 1.02, "C–H": 1.08, "C–O": 1.21, "C–C": 1.38, "C–S": 1.71}, "neighbours": {"C1": "3 H at 1.09 Å and 1 O at 1.45 Å", "C2 and C7": "2 O at 1.21 to 1.34 Å and 1 C at 1.46 Å", "C3 and C6": "2 C at 1.38 to 1.46 Å (125 to 128° apart) and 1 S at 1.71 Å", "C4 and C5": "1 H at 1.08 Å and 2 C at 1.38 to 1.41 Å (C–C–C 112°)", "H1, H2, H3, H4 and H5": "1 C at 1.08 to 1.09 Å", "H6": "1 O at 1.02 Å, facing 1 O at 1.56 Å (O–H···O 178°)", "O1 and O3": "1 C at 1.21 to 1.24 Å", "O2": "2 C at 1.34 and 1.45 Å (115° apart)", "O4": "1 H at 1.02 Å and 1 C at 1.31 Å", "S": "2 C at 1.71 Å (91° apart)"}, "lowest_mixture_of_other_formulas": [{"formula": "H2O", "space_group": "R-3", "share_of_atoms": 0.5, "formation_energy_eV_per_atom": -1.067, "structure_is_from": "the Materials Project"}, {"formula": "C", "share_of_atoms": 0.361}, {"formula": "CO2", "space_group": "Pa-3", "share_of_atoms": 0.083, "formation_energy_eV_per_atom": -1.384, "structure_is_from": "the Materials Project"}, {"formula": "S", "share_of_atoms": 0.056}], "energy_above_that_mixture_meV_per_atom": 198}, "measured": ["Measured at 298 K: a = 18.281 Å, b = 5.983 Å, c = 7.345 Å and β = 99.08° (Xia et al., Acta Crystallographica E, 2010; COD 2224746). The relaxed volume is 8.0% smaller. In the measured cell, the relaxed fractional coordinates put every atom but H within 0.13 Å of its measured place, and every H within 0.25 Å. A measured place of H is often rough, above all where it was found with X-rays, which hardly see H and put it too near the atom that it is bonded to."], "notes_on_the_results": {"notes": ["DFT reaches this structure both by itself and after a learned potential has taken the relaxation's first steps. No distortion of lower symmetry was looked for, except any that an order of spins or orbitals brings, so the crystal may be unstable against one.", "Its volume ends 8% smaller than in the measured structure from which it began. The calculation leaves out thermal and zero-point expansion.", "The strongest bonds, judged by their lengths, form separate C₇H₆O₄S groups, and the shortest contact between those is H–O at 1.56 Å. Between atoms other than H it is O–O at 2.58 Å.", "No moments survive from a start with parallel spins.", "The band gap is indirect, from a point near k = (0, 0.28, 0) to a point near k = (0.29, 0, −0.36). The least direct gap lies at a point near k = (0, 0.18, 0). Here k is in the reciprocal axes of the conventional cell."]}, "run_times": {"relaxation_and_ground_state": ["The learned potential PET-MAD, first guess at the structure, which DFT may not use (72 atoms): 26 s on 4 vCPUs (AMD EPYC).", "r²SCAN+rVV10 single point, 2 runs (72 atoms, 12 k-points, spin-polarised): 29 to 31 s each on 16 vCPUs (Intel Xeon).", "r²SCAN+rVV10 relaxation, 5 runs (72 atoms): from 8 s (18 k-points, 2 steps) to 37 s (60 k-points, 2 steps) on 16 vCPUs, summing to 1.8 min.", "r²SCAN+rVV10 single point with band energies, 3 runs (72 atoms, 18 k-points): from 21 s (bands at 27 k-points) to 28 s (bands at 38 k-points) on 16 vCPUs (Intel Xeon), summing to 77 s.", "Together these used 67 vCPU-minutes."]}}